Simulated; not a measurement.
{"fragment": "CH3C(CH3)NCHC", "formula": "C5H7N", "face": "NiSi₂(111)", "about": "Part of a network of reactions for the thermal atomic layer deposition of NiSi2 on itself. The slab was cut from the crystal at rev-vdW-DF2's lattice (a = 5.437 Å), and is 10.9 Å thick, with its lowest 50% of atoms held and Si outermost. In rev-vdW-DF2 it had the lowest surface energy of 18 endings of 9 low-index faces that aren't polar, each in its smallest cell, at chemical potentials midway between those of the film's equilibria with its two neighbouring solids. In rev-vdW-DF2's tests of this slab with Cl, CO and an adatom, a finer k-mesh than the energies' moved an energy of adsorption by up to 0.02 eV (2.5%), a wider cell (where the site was the same) by 0.009 eV (1.1%), and more held layers by 0.01 eV (1.2%), where the percentages are of those energies' mean size.", "method": "Plane-wave PAW DFT. rev-vdW-DF2 made the structures and vibrations, from starts that learned potentials proposed, and r²SCAN+rVV10, optB88-vdW and RPBE are single points on those structures. optB88-vdW is close kin to rev-vdW-DF2, so their agreement shows little, and RPBE has no dispersion, so it binds large fragments too weakly. A star marks what is adsorbed. Each fragment is alone in its cell on a clean face, where a film that grows is crowded and rough. Energies are electronic, with no zero-point energy unless they say so. The slab is Ni36Si72, with its lowest 54 atoms held, in a cell of 1.15 nm² by 30 Å, with a dipole correction. Its k-mesh is 2×2 shifted for structures and 3×3 shifted for energies, which are extrapolated from a Gaussian smearing of 0.2 eV. Each energy had a search for lower electronic states. rev-vdW-DF2's also tested for a magnet, and the other methods have spin only where it found one. Free molecules and solids were relaxed in rev-vdW-DF2 too, in cells and meshes of their own, and each method has one cutoff for them and the slab. Atoms count as bonded within 1.22 times the sum of their covalent radii plus 0.1 Å, and hollows of different stacking aren't told apart. Wavenumbers are with the slab held still, so by the reduced mass the stretch of a bond to one of its atoms is too low, by up to about half where that atom is much the lighter.", "search": "The learned potential PET-MAD relaxed 112 starts, which were made by docking it at random sites. It then tried 96 changes to the lowest. Another learned potential relaxed 144 more starts. DFT relaxed 3 of the proposed structures.", "known_errors": ["Against 9 binding energies of H, O and small molecules on Ru, Rh and Ir, derived from measurements, the mean absolute error was 0.33 eV (29% of the mean size) in rev-vdW-DF2, 0.49 (43%) in r²SCAN+rVV10, 0.33 (29%) in optB88-vdW and 0.29 (25%) in RPBE. In rev-vdW-DF2, all of them were too strong. RPBE's error is mostly that of NH₃ and two alkanes, which it binds too weakly or not at all. In rev-vdW-DF2, 7 differences between them of over 0.2 eV (0.61 on average) were 25% off, and 100% had the right sign. So rev-vdW-DF2 missed our pass mark (0.2 eV and 25%, with differences under 50% off and 85% right in sign). Trends between faces are barely tested. No measured case had a halogen, a precursor or a large ligand, or was on Mo or a compound.", "A random 75 early fragments were searched again, about three times as hard and from another seed. In rev-vdW-DF2 that found a state over 0.1 eV lower (3% of a mean formation energy) in 6 of them, by at most 0.8 eV. The larger ones among them had had about 50 to 65 starts on PET-MAD, where later ones have 112."], "first_starts_that_became_something_else_on_PET-MAD": {"CH3C(CH3)NCCH*": 2}, "formation_energy_eV": {"reaction": "5 CH4(g) + NH3(g) → CH3C(CH3)NCHC* + 8 H2(g)", "rev-vdW-DF2": 5.76, "r²SCAN+rVV10": 6.46, "optB88-vdW": 5.65, "RPBE": 7.46, "range": "1.81 eV, 29% of their mean size (0.81 eV without RPBE)", "signs": "agree"}, "in_rev-vdW-DF2": {"bonded": "C to 1 Ni and 1 Si; N to 1 Si", "bonds_to_the_slab_Å": {"C1–Si(s)": [1.81], "C1–Ni(s)": [1.95], "N4–Si(s)": [1.94]}, "own_bonds_Å": {"C1–C2": 1.34, "C2–N4": 1.41, "N4–C5": 1.32, "C5–C6": 1.5, "C5–C10": 1.48}, "bader_charge_e": -1.2, "bader_charges_e": {"C1": -0.94, "C2": 0.31, "N4": -1.4, "C5": 0.57, "C6": 0.02, "C10": -0.01}, "work_function_eV": {"clean": 4.74, "with_it": 3.51}, "d_band_centre_of_the_bonded_atoms_when_clean_eV": -2.67, "largest_move_of_a_slab_atom_Å": 0.14, "poses_and_their_eV_above_it_on_the_structures_mesh": [["C to 1 Ni and 1 Si; N to 1 Si", 0.0], ["C to 1 Ni and 2 Si; N to 1 Si", 0.36]], "structure_Å": "C1 0.00 0.00 1.04; C2 -0.08 0.86 2.07; H3 -0.75 0.72 2.93; N4 0.60 2.09 1.98; C5 0.72 2.92 3.00; C6 0.23 2.52 4.36; H7 -0.88 2.57 4.39; H8 0.62 3.20 5.12; H9 0.51 1.49 4.61; C10 1.23 4.29 2.79; H11 2.07 4.30 2.07; H12 1.55 4.76 3.72; H13 0.44 4.92 2.33; Ni(s) 0.92 0.21 -0.66; Si(s) -1.09 -1.07 0.07; Si(s) 0.93 2.40 0.09"}, "run_times": ["a search for a fragment's poses with the learned potential PET-MAD (121 atoms): 2,379 s on 16 vCPUs (Intel Xeon).", "relaxations with a learned potential, and not DFT (121 atoms): 27 s on one shared H100.", "rev-vdW-DF2 relaxation of a slab, 4 runs (108 to 121 atoms): 33 to 386 s each on 16 vCPUs (AMD EPYC, Intel Xeon).", "rev-vdW-DF2 single point on a slab, with a search for lower electronic states, 3 runs (108 to 121 atoms): 26 to 733 s each on 16 vCPUs (AMD EPYC, Intel Xeon).", "r²SCAN+rVV10 single point on a slab, with a search for lower electronic states, 2 runs (108 to 121 atoms): 154 to 222 s each on 16 vCPUs (AMD EPYC).", "optB88-vdW single point on a slab, with a search for lower electronic states, 2 runs (108 to 121 atoms): 47 to 62 s each on 16 vCPUs (AMD EPYC).", "RPBE single point on a slab, with a search for lower electronic states, 2 runs (108 to 121 atoms): 34 to 59 s each on 16 vCPUs (AMD EPYC).", "rev-vdW-DF2 force constants of an adsorbate by finite differences in the DFT code, 3 runs (121 atoms): 418 to 894 s each on 16 vCPUs (AMD EPYC, Intel Xeon)."]}